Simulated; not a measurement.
{"material": "ZrO2 with Gd on 12.5% of the cation sites and compensating vacancies on 3.12% of the O sites, as a (001) film at 0% biaxial strain", "wanted": "its permittivity, stiffness and piezoelectric constants", "series": ["ZrO2 with 2n Gd on cation sites and n anion vacancies, in a cell of 32 formula units, as a (001) film at 0% strain: the number n changes", "Fluorite oxides with 4 Gd on cation sites and 2 anion vacancies, in a cell of 32 formula units, as a (001) film at 0% strain: the host changes", "ZrO2 with 4 X on cation sites and 2 anion vacancies, in a cell of 32 formula units, as a (001) film at 0% strain: the element X changes", "ZrO2 with 4 Gd on cation sites and 2 anion vacancies, in a cell of 32 formula units, as a (001) film: the strain changes"], "method": "Plane-wave PAW DFT in our DFT code, at 0 K, in a neutral periodic cell of 32 formula units, Zr28Gd4O62, with a smooth cutoff centred at 570 eV (510 in HSE06). Structures were searched with the learned potential PET-MAD, and relaxed on the forces of r²SCAN+rVV10. The cations are in one fixed quasi-random arrangement. Vacancies and guest anions are on the lowest sites that a search of each stress-free phase found. The search for the tetragonal phase leans against forms in which Hf and Zr lose their eighth bond, so such a form can lie lower. The film is a bulk cell with no surfaces, whose plane is held at this strain from the same composition's stress-free polar phase (positive is tensile). It can stretch and shear out of that plane. The other phases are clamped to that plane, each in the lowest of the orientations that fit it best. One that wasn't found may last in an orientation that fits less well. The 4f shell of Gd is held in the core. Values in r²SCAN, PBEsol and LDA are each relaxed again in that functional, on its own lattice. Gaps are between the last filled and the first empty level on four k-points that include Γ, after a search for lower electronic states, and HSE06's are on the r²SCAN+rVV10 structures. Optical permittivities and Born charges are by perturbation theory, on k-points that our DFT code refines. The ions' harmonic response, the stiffness and the Berry phases are by finite differences on the k-point (¼, ¼, ¼).", "definitions": "Permittivities are relative and at fixed strain, stiffnesses are at fixed field, and piezoelectric constants are the proper ones. All are those of one domain, with no part from moving walls, hopping defects or a change of phase. Axes 1, 2 and 3 are x, y and z, which lie along or near each cell's a, b and c. In the polar phase a is the long axis, and c points along the polarisation as counted from the fluorite structure. The tetragonal phase has a cell like the fluorite's, and its fourfold axis is that of its largest shift, which is usually a. d33f is along the normal of the film, with the plane across it clamped. A mean is a third of the trace. Stiffnesses are the slopes of the stress in the strained state, and C13 is that of σ3. The effective polar frequency is that at which one vibration with all the Born charges' strength would give the ions' part of the permittivity. The shifts are means along axis 3, for a field or a strain along it, and linearity is tested only there. Coordinations are Hoppe's effective ones.", "known_errors": ["Mean errors of r²SCAN+rVV10 against measurements at room temperature, with marks that were set beforehand: monoclinic and polar fluorites' static permittivity, 17% on 4 values (mark 25%); bulk yttria-stabilised zirconia's static permittivity, 21% on 4 values (mark 20%) and 44% on 1 change with doping, which misses; doped tetragonal and cubic films' static permittivity, 41% on 6 values (mark 25%), which misses; yttria-stabilised zirconia's optical permittivity, 9% on 1 value (mark 10%).", "For HfO2 and its alloys alone, the sizes were off by these amounts: static permittivity −31 to +145% (8 values).", "For ZrO2 and its alloys alone, the sizes were off by these amounts: static permittivity −11 to +27% (6 values); optical permittivity +9% (1 value).", "Laboratories differ by up to about half on these permittivities. Stiffnesses, piezoelectric constants, strained films and uncompensated vacancies weren't checked against measurements.", "Against denser k-meshes, in one or two doped cells, the semilocal permittivities, stiffnesses and e33 moved by 0.2% at most, and the shears' e by under 2%, but the one k-point splits tetragonal HfO2's two equal principal values by up to 6%.", "In 16 polar cells VASP, along our DFT code's patterns of shifts, differed on average by 2.9% in the ions' part of ε33, 3.7% in e33 and 0.6% in C33.", "In 3 doped hafnias, the standard deviation between two or three quasi-random arrangements was 0 to 2% in the monoclinic phase's mean static permittivity, 1 to 5% in the polar one's, 18 to 39% in the tetragonal one's and 7 to 43% in e33.", "In 5 doped zirconias, the standard deviation between two or three quasi-random arrangements was 0 to 1% in the monoclinic phase's mean static permittivity, 1 to 10% in the polar one's, 2 to 7% in the tetragonal one's and 3 to 32% in e33."], "doubts": ["Some of these results are doubtful; see the notes after them."], "phases": {"polar orthorhombic (Pca2₁)": {"mean_static_permittivity": {"r²SCAN+rVV10": 26.5, "r²SCAN": 26.8, "PBEsol": 27.6, "LDA": 31.6}, "static_permittivity_normal_to_the_film": {"r²SCAN+rVV10": 32.7, "r²SCAN": 32.0, "PBEsol": 33.0, "LDA": 47.1}, "static_permittivity_11_22_33": {"r²SCAN+rVV10": [20.8, 26.1, 32.7], "r²SCAN": [21.3, 26.9, 32.0], "PBEsol": [22.0, 27.9, 33.0], "LDA": [20.8, 27.0, 47.1]}, "mean_optical_permittivity": {"r²SCAN+rVV10": 4.88, "r²SCAN": 4.86, "PBEsol": 5.31, "LDA": 5.3}, "e33_C_per_m2": {"r²SCAN+rVV10": -1.09, "r²SCAN": -0.9, "PBEsol": -1.02, "LDA": -0.77}, "e31_C_per_m2": {"r²SCAN+rVV10": -0.14, "r²SCAN": -0.55, "PBEsol": -0.14, "LDA": 2.8}, "e32_C_per_m2": {"r²SCAN+rVV10": -1.17, "r²SCAN": -1.12, "PBEsol": -1.05, "LDA": -0.9}, "e15_C_per_m2": {"r²SCAN+rVV10": 0.04, "r²SCAN": -0.02, "PBEsol": 0.03, "LDA": 0.2}, "e24_C_per_m2": {"r²SCAN+rVV10": 0.84, "r²SCAN": 0.81, "PBEsol": 0.87, "LDA": 1.04}, "d33f_pm_per_V": {"r²SCAN+rVV10": -2.95, "r²SCAN": -2.45, "PBEsol": -2.86, "LDA": -2.06}, "C11_C22_C33_GPa": {"r²SCAN+rVV10": [333, 360, 373], "r²SCAN": [322, 356, 371], "PBEsol": [323, 347, 361], "LDA": [302, 374, 387]}, "C23_C13_C12_GPa": {"r²SCAN+rVV10": [134, 121, 142], "r²SCAN": [131, 112, 133], "PBEsol": [132, 119, 138], "LDA": [145, 132, 153]}, "C44_C55_C66_GPa": {"r²SCAN+rVV10": [70, 66, 97], "r²SCAN": [69, 63, 94], "PBEsol": [66, 63, 93], "LDA": [65, 64, 96]}, "gap_eV": {"r²SCAN+rVV10": 3.91, "r²SCAN": 3.97, "PBEsol": 3.49, "LDA": 3.49, "HSE06": 5.01}, "lattice_constants_A": {"r²SCAN+rVV10": [5.293, 5.11, 5.168], "r²SCAN": [5.309, 5.122, 5.18], "PBEsol": [5.279, 5.099, 5.153], "LDA": [5.228, 5.064, 5.115]}, "what_explains_them_in_r²SCAN+rVV10": {"angles_deg": [89.4, 89.8, 90.0], "volume_per_cation_site_A3": 34.94, "density_g_per_cm3": 6.2, "by_element": {"Gd": {"coordination": 6.9, "bond_A": 2.331, "bader_charge_e": 2.22, "mean_born_charge_e": 4.05, "shift_against_O_pm_per_MV_per_cm": 1.68, "shift_against_O_pm_per_percent_of_strain": -1.35}, "Zr": {"coordination": 6.5, "bond_A": 2.137, "bader_charge_e": 2.68, "mean_born_charge_e": 5.3, "shift_against_O_pm_per_MV_per_cm": 1.26, "shift_against_O_pm_per_percent_of_strain": -0.84}, "O": {"coordination": 3.3, "bond_A": 2.151, "bader_charge_e": -1.35, "mean_born_charge_e": -2.65}}, "mean_stress_in_the_plane_GPa": 0.0, "anions'_mean_polar_shift_A": 0.24, "vacancies'_and_guest_anions'_sites": [{"what": "anion vacancy", "bonded_sites": ["Zr", "Zr", "Zr"], "nearest_dopant_A": 3.5, "nearest_vacancy_A": 7.0}, {"what": "anion vacancy", "bonded_sites": ["Zr", "Zr", "Zr"], "nearest_dopant_A": 4.4, "nearest_vacancy_A": 7.0}], "effective_polar_frequency_per_cm": 281, "ions'_part_of_the_permittivity_33": {"linear": 27.9, "between fields of ±1 MV/cm": 28.3}, "with_the_ions_clamped": {"e33_C_per_m2": 0.54, "C33_GPa": 412}, "ions'_part_of_e33_C_per_m2": {"linear": -1.63, "between strains of ±0.5%": -1.64}}}, "tetragonal (P4₂/nmc)": {"orientation": "It has its fourfold axis in the film's plane.", "static_permittivity_normal_to_the_film": {"r²SCAN+rVV10": 35.9, "r²SCAN": 36.9, "PBEsol": 37.2, "LDA": 35.7}, "static_permittivity's_principal_values": {"r²SCAN+rVV10": [24.5, 36.0, 53.3], "r²SCAN": [23.9, 36.8, 40.9], "PBEsol": [25.7, 36.8, 40.7], "LDA": [33.3, 34.6, 44.0]}, "mean_optical_permittivity": {"r²SCAN+rVV10": 4.92, "r²SCAN": 4.87, "PBEsol": 5.35, "LDA": 5.4}, "gap_eV": {"r²SCAN+rVV10": 4.35, "r²SCAN": 4.35, "PBEsol": 3.85, "LDA": 3.86, "HSE06": 5.47}, "lattice_constants_A": {"r²SCAN+rVV10": [5.293, 5.11, 5.132], "r²SCAN": [5.309, 5.122, 5.153], "PBEsol": [5.279, 5.099, 5.118], "LDA": [5.228, 5.064, 5.067]}, "share_of_Hf_and_Zr_with_eight_bonds_of_those_that_vacancies_allow": {"r²SCAN+rVV10": 0.43, "r²SCAN": 0.19, "PBEsol": 0.38, "LDA": 0.81}, "what_explains_them_in_r²SCAN+rVV10": {"angles_deg": [90.1, 90.1, 90.0], "volume_per_cation_site_A3": 34.71, "density_g_per_cm3": 6.243, "by_element": {"Gd": {"coordination": 7.5, "bond_A": 2.365, "bader_charge_e": 2.22, "mean_born_charge_e": 4.03, "shift_against_O_pm_per_MV_per_cm": 0.81}, "Zr": {"coordination": 6.5, "bond_A": 2.147, "bader_charge_e": 2.69, "mean_born_charge_e": 5.34, "shift_against_O_pm_per_MV_per_cm": 1.39}, "O": {"coordination": 3.3, "bond_A": 2.166, "bader_charge_e": -1.36, "mean_born_charge_e": -2.67}}, "mean_stress_in_the_plane_GPa": 2.2, "anions'_mean_tetragonal_shift_along_a_b_c_A": [0.19, 0.06, 0.1], "vacancies'_and_guest_anions'_sites": [{"what": "anion vacancy", "bonded_sites": ["Zr", "Zr", "Zr", "Zr"], "nearest_dopant_A": 4.2, "nearest_vacancy_A": 6.6}, {"what": "anion vacancy", "bonded_sites": ["Zr", "Zr", "Zr", "Zr"], "nearest_dopant_A": 4.4, "nearest_vacancy_A": 6.6}], "effective_polar_frequency_per_cm": 228, "ions'_part_of_the_permittivity_33": {"linear": 30.9, "between fields of ±1 MV/cm": 31.6}}}, "monoclinic (P2₁/c)": {"orientation": "It has its long axis (when stress-free) along the film's normal and its twofold axis in the film's plane.", "mean_static_permittivity": {"r²SCAN+rVV10": 19.5, "r²SCAN": 20.0, "PBEsol": 20.4, "LDA": 19.1}, "static_permittivity_normal_to_the_film": {"r²SCAN+rVV10": 16.8, "r²SCAN": 17.3, "PBEsol": 17.5, "LDA": 16.4}, "static_permittivity's_principal_values": {"r²SCAN+rVV10": [16.6, 20.6, 21.3], "r²SCAN": [17.1, 21.2, 21.8], "PBEsol": [17.4, 21.5, 22.3], "LDA": [16.3, 19.9, 21.0]}, "mean_optical_permittivity": {"r²SCAN+rVV10": 4.76, "r²SCAN": 4.73, "PBEsol": 5.16, "LDA": 5.16}, "gap_eV": {"r²SCAN+rVV10": 4.02, "r²SCAN": 4.06, "PBEsol": 3.57, "LDA": 3.54, "HSE06": 5.12}, "lattice_constants_A": {"r²SCAN+rVV10": [5.293, 5.11, 5.328], "r²SCAN": [5.309, 5.122, 5.353], "PBEsol": [5.279, 5.099, 5.327], "LDA": [5.228, 5.064, 5.281]}, "what_explains_them_in_r²SCAN+rVV10": {"angles_deg": [98.2, 90.2, 90.0], "volume_per_cation_site_A3": 35.66, "density_g_per_cm3": 6.075, "by_element": {"Gd": {"coordination": 6.7, "bond_A": 2.313, "bader_charge_e": 2.2, "mean_born_charge_e": 4.01, "shift_against_O_pm_per_MV_per_cm": 0.56}, "Zr": {"coordination": 6.5, "bond_A": 2.135, "bader_charge_e": 2.67, "mean_born_charge_e": 5.24, "shift_against_O_pm_per_MV_per_cm": 0.5}, "O": {"coordination": 3.3, "bond_A": 2.148, "bader_charge_e": -1.35, "mean_born_charge_e": -2.62}}, "mean_stress_in_the_plane_GPa": -0.8, "vacancies'_and_guest_anions'_sites": [{"what": "anion vacancy", "bonded_sites": ["Gd", "Zr", "Zr"], "nearest_dopant_A": 2.1, "nearest_vacancy_A": 5.5}, {"what": "anion vacancy", "bonded_sites": ["Zr", "Zr", "Zr"], "nearest_dopant_A": 3.6, "nearest_vacancy_A": 5.5}], "effective_polar_frequency_per_cm": 336, "ions'_part_of_the_permittivity_33": {"linear": 12.3, "between fields of ±1 MV/cm": 12.3}}}}, "r²SCAN+rVV10_structure_of_the_polar_phase": {"cell_A": [[10.587, 0.0, 0.0], [0.0, 10.22, 0.0], [0.028, 0.1, 10.335]], "fractional_positions": {"Gd": "0.9926 0.9959 0.9920; 0.7610 0.4916 0.7404; 0.4963 0.4894 0.4953; 0.5106 0.2528 0.2461", "Zr": "0.9812 0.9952 0.5000; 0.9961 0.7657 0.7437; 0.0126 0.7604 0.2476; 0.9856 0.4958 0.0013; 0.9904 0.4952 0.4940; 0.0162 0.2605 0.7486; 0.0174 0.2617 0.2488; 0.7605 0.9968 0.7496; 0.7661 0.9916 0.2494; 0.7336 0.7629 0.0031; 0.7302 0.7599 0.4986; 0.7663 0.4936 0.2460; 0.7382 0.2635 0.9999; 0.7555 0.2576 0.4811; 0.4855 0.9953 0.0030; 0.4701 0.9654 0.4955; 0.5174 0.7597 0.7606; 0.5151 0.7533 0.2481; 0.4824 0.4966 0.0035; 0.5134 0.2591 0.7690; 0.2650 0.9884 0.7523; 0.2632 0.9930 0.2571; 0.2437 0.7665 0.0173; 0.2259 0.7522 0.5077; 0.2750 0.4720 0.7395; 0.2631 0.4932 0.2542; 0.2336 0.2632 0.0080; 0.2361 0.2524 0.4986", "O": "0.8573 0.8570 0.8687; 0.8738 0.8576 0.6199; 0.8628 0.8606 0.3742; 0.8811 0.8541 0.1276; 0.9471 0.5971 0.8264; 0.8259 0.5960 0.5533; 0.9338 0.5944 0.3158; 0.8208 0.5958 0.0685; 0.8756 0.3503 0.8752; 0.8970 0.3565 0.6138; 0.8754 0.3637 0.3676; 0.8853 0.3617 0.1241; 0.9294 0.0914 0.8015; 0.8094 0.0904 0.5722; 0.9256 0.1030 0.3331; 0.8170 0.1033 0.0850; 0.6131 0.8992 0.8780; 0.6204 0.9084 0.6257; 0.6084 0.8804 0.3766; 0.6336 0.8978 0.1274; 0.6703 0.6632 0.8389; 0.5837 0.6589 0.5986; 0.6784 0.6539 0.3277; 0.5673 0.6619 0.0758; 0.6073 0.3963 0.8741; 0.6312 0.3334 0.6164; 0.6375 0.3887 0.3667; 0.6380 0.4009 0.1153; 0.6813 0.1601 0.8205; 0.6730 0.1354 0.3468; 0.5713 0.1610 0.0536; 0.3650 0.8624 0.8832; 0.3733 0.8464 0.6312; 0.3598 0.8450 0.3812; 0.3857 0.8623 0.1321; 0.4042 0.6032 0.8321; 0.3145 0.5923 0.5814; 0.4283 0.5913 0.3110; 0.3180 0.5996 0.0780; 0.3692 0.3535 0.8778; 0.3826 0.3458 0.6346; 0.3569 0.3565 0.3770; 0.3763 0.3690 0.1195; 0.4293 0.0896 0.8244; 0.3343 0.0924 0.5834; 0.4209 0.0785 0.3407; 0.3243 0.1010 0.0871; 0.1263 0.8487 0.8666; 0.1267 0.8961 0.6245; 0.1097 0.8920 0.3765; 0.1418 0.8918 0.1305; 0.0714 0.6512 0.5932; 0.1751 0.6533 0.3359; 0.0741 0.6604 0.0715; 0.1254 0.4002 0.8713; 0.1396 0.3864 0.6205; 0.1163 0.3900 0.3738; 0.1332 0.4017 0.1251; 0.1743 0.1438 0.8381; 0.0724 0.1536 0.5750; 0.1779 0.1541 0.3297; 0.0761 0.1696 0.0838"}}, "notes_on_the_results": {"doubts": ["Of two searches for the stress-free polar phase, before any neutral vacancy was added, the less distorted cell was kept, which lay 16% of the way to another phase or variant. The other, at 45%, was 22 meV per formula unit lower in r²SCAN+rVV10.", "In r²SCAN+rVV10, r²SCAN and PBEsol the tetragonal cell has distorted with the cell's own period, and only 19 to 43% of the Hf and Zr that could have eight bonds keep them. That can halve its permittivity. The other methods are in a less distorted form."]}, "run_times": ["one phase's search with PET-MAD, and its r²SCAN+rVV10 relaxations in our DFT code, 6 runs (94 atoms): 1,242 to 6,191 s each on 4 vCPUs (AMD EPYC).", "one phase's r²SCAN+rVV10 relaxations in our DFT code as a clamped film, with starts and steps from PET-MAD, 3 runs (94 atoms): 171 to 1,238 s each on 8 vCPUs (Intel Xeon).", "r²SCAN+rVV10 relaxations and responses to fields and strains, for 3 phases, in our DFT code (94 atoms): 4,037 s on 16 vCPUs (AMD EPYC 9755).", "the phases relaxed again in r²SCAN, in our DFT code, with steps from PET-MAD (94 atoms): 385 s on 8 vCPUs (AMD EPYC).", "r²SCAN relaxations and responses to fields and strains, for 3 phases, in our DFT code (94 atoms): 4,585 s on 16 vCPUs (Intel Xeon).", "the phases relaxed again in PBEsol, in our DFT code, with steps from PET-MAD (94 atoms): 416 s on 8 vCPUs (Intel Xeon).", "PBEsol relaxations and responses to fields and strains, for 3 phases, in our DFT code (94 atoms): 1,408 s on 16 vCPUs (AMD EPYC).", "the phases relaxed again in LDA, in our DFT code, with steps from PET-MAD (94 atoms): 171 s on 8 vCPUs (AMD EPYC).", "LDA relaxations and responses to fields and strains, for 3 phases, in our DFT code (94 atoms): 883 s on 16 vCPUs (AMD EPYC).", "HSE06 single points in our DFT code, with a search for lower electronic states (94 atoms): 26 s on one H100."]}